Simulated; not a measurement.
{"formula": "Cu3AsS4", "space_group": "P-43m", "property": "Raman spectrum", "method": {"name": "harmonic modes at Γ, from force constants by perturbation theory in r²SCAN", "program": "The DFT code, with our own scripts for the modes and their symmetries", "known_error": "In our tests on 8 metals, half of 23 measured Raman lines were met within 2.1%, but three were 13 to 15% off."}, "notes": ["Only a few kinds of bond are examined in naming a mode's motion, so it may also stretch others.", "The lines' areas aren't calculated.", "The k-points can move a metal's low modes far: in our tests a denser mesh raised one by half in one metal, and made a large imaginary one real in another.", "The remaining notes are on the crystal's structure and ground state.", "A real form can lie above another if it is made at high pressure or temperature. DFT can also misrank two forms, as r²SCAN puts rutile above anatase, and hcp Co above bcc.", "r²SCAN puts Cu's and Ag's filled d levels too high, so such a compound's gap is typically 0.6 to 1.1 eV too narrow, and can close."], "caution": "Some of these results are doubtful; see the notes after them.", "values": {"lines_allowed_by_symmetry": 6, "strongest_line_cm-1": null, "strongest_line_percent_of_area": null, "strongest_line_efficiency_1e-9_per_cm_per_sr": null, "total_efficiency_1e-9_per_cm_per_sr": null, "lines": [{"frequency_cm-1": 96, "symmetry": "T2", "kinetic_energy_and_motion": "Cu 48%, As 28%, S 23%"}, {"frequency_cm-1": 164, "symmetry": "T2", "kinetic_energy_and_motion": "Cu 76%"}, {"frequency_cm-1": 244, "symmetry": "T2", "kinetic_energy_and_motion": "S 74%, Cu 23%; stretches Cu–S"}, {"frequency_cm-1": 271, "symmetry": "A1", "kinetic_energy_and_motion": "S 100%; stretches As–S"}, {"frequency_cm-1": 287, "symmetry": "T2", "kinetic_energy_and_motion": "S 56%, As 40%; stretches As–S"}, {"frequency_cm-1": 326, "symmetry": "E", "kinetic_energy_and_motion": "S 100%; stretches Cu–S"}], "optical_modes_by_where_symmetry_allows_them": {"Raman": "A1 + E", "Raman and infrared": "4T2", "neither Raman nor infrared": "2T1"}}, "structure": {"cell": {"a": 5.259}, "sites": [["Cu", "3c", 0, 0.5, 0.5], ["As", "1a", 0, 0, 0], ["S", "4e", 0.2525, 0.2525, 0.2525]], "relaxed_in": "r²SCAN", "starting_structure": "a calculated one from the Materials Project"}, "ground_state": {"method": "r²SCAN", "program": "dft", "energy_above_hull_meV_per_atom": 37, "magnetic_order": "none"}, "notes_on_the_results": {"notes": ["In frozen waves, with the same functional and other k-points, the mode nearest to the one at 271 cm⁻¹ lies at 257, so that frequency is doubtful.", "In r²SCAN the crystal has no gap, so any laser would be in resonance.", "A separate calculation of its harmonic spectrum, by frozen waves, found no imaginary mode at its own wavevectors.", "The remaining notes are on the crystal's structure and ground state.", "Another structure of this formula, one built by analogy with a form of Cu₃SbS₄, in space group I-42m, lies 14 meV per atom below the crystal."]}, "run_times": {"this_property": ["r²SCAN DFPT Γ-point phonons with their ground state (8 atoms, 686 k-points): 4.0 min on 16 vCPUs (AMD EPYC)."]}}